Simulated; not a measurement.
{"formula": "Ba3H5Br", "space_group": "Cmcm", "property": "Bader charges", "method": {"name": "r²SCAN, with Bader's analysis of the density", "program": "our DFT code", "known_error": "In our tests on over 100 crystals, our DFT code's and VASP's mean charges of an element differed by 0.01 e in the median, and by about 0.3 e at most, in perchlorates, where our DFT code's match a calculation with all the electrons."}, "notes": ["A Bader charge is not an oxidation state: in a salt it's usually smaller, and in an alloy it also counts how the atoms share the space.", "Our own script averages the atoms' charges, and gives any maximum of the density on a bond between two like atoms of a non-metal or metalloid to those atoms.", "The remaining notes are on the crystal's structure and ground state.", "The gap in r²SCAN is typically 20 to 30% too narrow, by our tests."], "values": {"mean_charges_e": {"Ba": 1.45, "H": -0.71, "Br": -0.82}, "mean_basin_volumes_Å3": {"Ba": 27.5, "H": 13.2, "Br": 41.0}}, "structure": {"cell": {"a": 4.29, "b": 14.1, "c": 12.536}, "sites": [["Ba", "4c", 0, 0.0958, 0.25], ["Ba", "8f", 0, 0.377, 0.0434], ["H", "4a", 0, 0, 0], ["H", "8f", 0, 0.192, 0.0637], ["H", "8f", 0, 0.4569, 0.6434], ["Br", "4c", 0, 0.8244, 0.25]], "relaxed_in": "r²SCAN", "starting_structure": "a calculated one from the Alexandria database"}, "ground_state": {"method": "r²SCAN", "program": "our DFT code", "energy_above_hull_meV_per_atom": 23, "magnetic_order": "none"}, "run_times": {"this_property": ["Our DFT code, r²SCAN single point with Bader charges (18 atoms, 108 k-points): 24 s on 4 vCPUs (Intel Xeon)."]}}